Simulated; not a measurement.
{"formula": "Sr2Pd4Ga3Si", "space_group": "P-4m2", "property": "relaxed structure and formation energy", "method": {"name": "r²SCAN", "program": "dft", "known_error": "On alloys and other crystals with few anions or none in our tests, it missed measured formation enthalpies by 0.05 eV per atom and volumes by 1.5% on average. Its competing phases and elements may have used any of our builds. Put on one zero, their energies agreed within 0.13 meV per atom in nine of ten, but about one magnetic run in fifty ended in another state."}, "notes": ["A learned potential took the relaxation's first steps, and DFT finished it. No distortion of lower symmetry was looked for, except any that an order of spins or orbitals brings, so the crystal may be unstable against one.", "The hull is built from a list of measured and predicted phases of these elements, in the same method. Most of those were relaxed by a learned potential and then loosely by DFT, which in a few left the potential's cell as it was.", "In our tests the cohesive energies of 22 transition metals missed by 0.4 eV per atom on average, and a compound carries its elements' errors in proportion.", "The states at the Fermi level are averaged over about 0.1 eV.", "A label such as Pd1 counts that element's sites, in the structure's order.", "Our list of phases has no other structure of this formula, so none was compared."], "values": {"formation_energy_eV_per_atom": -0.733, "energy_above_hull_meV_per_atom": 38, "cohesive_energy_eV_per_atom": 4.05, "band_gap_eV": 0.0, "states_at_fermi_level_per_eV_per_atom": 0.46, "unenhanced_sommerfeld_coefficient_mJ_per_K2_per_mol_of_atoms": 1.08, "density_g_per_cm3": 7.1, "volume_Å3_per_atom": 19.6, "magnetic_order": "none", "dimensions_of_bonding": 3, "is_polar": false, "nearest_neighbours_Å": {"Pd–Ga": 2.52, "Pd–Si": 2.52, "Sr–Pd": 3.33}, "neighbours": {"Sr": "8 Pd (4 at 3.33 and 4 at 3.39 Å), 6 Ga (2 at 3.34 and 4 at 3.38 Å) and 2 Si at 3.34 Å", "Pd1 and Pd2": "4 Ga at 2.53 Å, 4 Pd at 3.13 Å and 4 Sr at 3.33 Å [distorted cuboctahedron]", "Pd3": "3 Ga (2 at 2.52 and 1 at 2.57 Å), 2 Si at 2.52 Å and 4 Sr at 3.39 Å", "Ga1": "4 Pd at 2.52 Å, 4 Si at 3.13 Å and 4 Sr at 3.34 Å", "Ga2": "5 Pd (4 at 2.53 and 1 at 2.57 Å) and 4 Sr at 3.38 Å", "Si": "4 Pd at 2.52 Å, 4 Ga at 3.13 Å and 4 Sr at 3.34 Å"}, "shortest_distances_of_other_pairs_Å": {"Ga–Ga": 3.97}, "lowest_mixture_of_other_formulas": [{"formula": "SrPd3Ga2", "space_group": "P6/mmm", "share_of_atoms": 0.514, "formation_energy_eV_per_atom": -0.812, "structure_is_from": "OQMD"}, {"formula": "SrPdGa3", "space_group": "Cmcm", "share_of_atoms": 0.214, "formation_energy_eV_per_atom": -0.659, "structure_is_from": "the Materials Project"}, {"formula": "SrPd2Si2", "space_group": "I4/mmm", "share_of_atoms": 0.143, "formation_energy_eV_per_atom": -0.763, "structure_is_from": "the Materials Project"}, {"formula": "SrPdSi", "space_group": "P2_13", "share_of_atoms": 0.129, "formation_energy_eV_per_atom": -0.807, "structure_is_from": "the Materials Project"}], "energy_above_that_mixture_meV_per_atom": 38}, "structure": {"cell": {"a": 4.433, "c": 9.973}, "sites": [["Sr", "2g", 0, 0.5, 0.2498], ["Pd", "1a", 0, 0, 0], ["Pd", "1b", 0.5, 0.5, 0], ["Pd", "2g", 0, 0.5, 0.6198], ["Ga", "1c", 0.5, 0.5, 0.5], ["Ga", "2g", 0, 0.5, 0.8775], ["Si", "1d", 0, 0, 0.5]], "relaxed_in": "r²SCAN", "before_relaxation": {"source": "a calculated one from the Alexandria database", "space_group": "P-4m2", "cell": {"a": 4.462, "c": 10.078}, "sites": [["Sr", "2g", 0, 0.5, 0.2504], ["Pd", "1a", 0, 0, 0], ["Pd", "1b", 0.5, 0.5, 0], ["Pd", "2g", 0, 0.5, 0.619], ["Ga", "1c", 0.5, 0.5, 0.5], ["Ga", "2g", 0, 0.5, 0.8755], ["Si", "1d", 0, 0, 0.5]]}}, "notes_on_the_results": {"notes": ["The formation energy is relative to fcc Sr (ferromagnetic in r²SCAN, unlike the real metal; the moments lower that metal by about 8 meV per Sr atom), fcc Pd (ferromagnetic in r²SCAN, unlike the real metal; the moments lower that metal by about 10 meV per Pd atom), α-Ga and diamond Si.", "No lower state came from starting with parallel or opposed spins."]}, "run_times": {"relaxation_and_ground_state": ["The learned potential PET-MAD, first guess at the structure, which DFT may not use (10 atoms): 12 s on 4 vCPUs (AMD EPYC).", "r²SCAN single point, 11 runs (10 atoms): from 12 s (196 k-points, light settings) to 36 s (192 k-points, spin-polarised, light settings) on 4 vCPUs (AMD EPYC), summing to 4.2 min.", "r²SCAN single point, 2 runs (20 atoms, spin-polarised, light settings): 13 s (98 k-points) and 27 s (96 k-points) on 16 vCPUs (AMD EPYC).", "r²SCAN relaxation (10 atoms, 196 k-points, 4 steps): 23 s on 4 vCPUs (AMD EPYC).", "r²SCAN single point with band energies (10 atoms, 256 k-points, bands at 115 k-points): 15 s on 16 vCPUs (AMD EPYC).", "Together these used 34 vCPU-minutes."]}}